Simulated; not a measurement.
{"formula": "LaCrSbO6", "space_group": "Cc", "property": "refractive index and optical absorption", "method": {"name": "r²SCAN+U by independent particles, moved to HSE06's gap, without excitons, local fields, phonons or spin–orbit coupling", "program": "dft", "known_error": "We have no test on magnets, and in our tests on 54 other crystals with direct gaps over 1.2 eV, it missed the refractive index measured below the gap by 3% on average."}, "notes": ["The onsets share the error of HSE06's gap. In our tests on 44 magnetic insulators of 3d metals, HSE06 missed the measured gap, mostly an edge of absorption, by 0.7 eV on average, and was usually too wide.", "The remaining notes are on the crystal's structure and ground state.", "In our tests on oxides, the gap in r²SCAN with a U missed measured ones by 0.5 eV on average, and was about as often too wide as too narrow.", "r²SCAN+U can choose the wrong magnetic order, or give one to a crystal that really has none.", "With a U, an order of the d orbitals can distort a crystal far more than it really does."], "caution": "Some of these results are doubtful; see the notes after them.", "values": {"refractive_index_at_long_wavelengths": 2.02, "electronic_permittivity": 4.09, "refractive_index_at_589_nm": 2.09, "refractive_index_at_589_nm_by_polarisation": {"at 28° from c": 2.03, "along b": 2.09, "at 28° from a": 2.14}, "birefringence_at_long_wavelengths": 0.085, "birefringence_at_589_nm": 0.105, "abbe_number": 16, "onset_of_direct_absorption_at_1_per_μm_eV": 2.9, "onset_above_band_gap_eV": 0.1, "onset_of_direct_absorption_at_10_per_μm_eV": 3.82, "direct_absorption_at_589_nm_per_μm": 0, "efficiency_of_an_ideal_solar_cell_0.5_μm_thick_by_direct_absorption_percent": 4.1}, "structure": {"cell": {"a": 5.131, "b": 8.992, "c": 10.411, "beta": 90.74}, "sites": [["La", "4a", 0, 0.0049, 0], ["Cr", "4a", 0.0004, 0.3355, 0.2501], ["Sb", "4a", 0.0109, 0.3356, 0.75], ["O", "4a", 0.1355, 0.4978, 0.1439], ["O", "4a", 0.1896, 0.1875, 0.1474], ["O", "4a", 0.2118, 0.1878, 0.6447], ["O", "4a", 0.322, 0.3127, 0.3525], ["O", "4a", 0.3288, 0.3145, 0.8561], ["O", "4a", 0.3933, 0.0109, 0.8548]], "relaxed_in": "r²SCAN+U (U = 1 eV on Cr)", "starting_structure": "a calculated one from the Alexandria database"}, "ground_state": {"method": "r²SCAN+U", "program": "dft", "energy_above_hull_meV_per_atom": 22, "magnetic_order": "antiferromagnetic"}, "notes_on_the_results": {"notes": ["Every transition is moved up by 1.66 eV, which makes the least direct gap 2.86 eV, as in HSE06. The band gap in HSE06 is 2.80 eV, and without phonons nothing is absorbed between the two.", "The transition across r²SCAN+U's least direct gap is forbidden or nearly so: its Kane energy 2|p|²/m is under 0.01 eV. No transition at that point up to 3.0 eV higher has a mean Kane energy of 1 eV.", "The polarisations' onsets lie close together: their spread, from where one reaches 1 per μm to where all do, is 0.05 eV.", "Up to 10 eV, the mean ε₂, smoothed, has peaks of 0.82 at 3.0 eV, 1.2 at 4.0 eV, 1.3 at 5.5 eV and 5.4 at 8.2 eV.", "Sunlight (AM1.5G) offers 3.1 mA/cm² above the band gap of 2.80 eV, of which a film 500 nm thick on a mirror, with no reflection at its front, absorbs 1.8 by direct transitions. With only the radiative loss of a perfect absorber with that gap, a film's efficiency would be 4.1%. That is as uncertain as the absorption near the edge.", "The shift exceeds the gap that it corrects, so the strength of the absorption near the edge is uncertain. Where that absorption is strong, the index is uncertain too, even at long wavelengths. In a magnet one shift for all transitions is crude, and those within an ion's own shell, which colour many such crystals, are missing. If p, d or f levels of Sb form a band edge, spin–orbit coupling mixes them, which can brighten a weak or forbidden transition, though not one that parity forbids. r²SCAN+U misplaces the f levels of La, so the transitions from or to them are unreliable.", "The remaining notes are on the crystal's structure and ground state.", "The crystal's relaxation began in space group P-31c with 18 atoms in the primitive cell, and didn't keep that symmetry.", "Learned potentials relaxed some other structures of this formula and put them higher, and DFT didn't calculate them, so one may still be lower."]}, "run_times": {"this_property": ["HSE06 single point with band energies (36 atoms, 16 k-points, bands at 4 k-points, spin-polarised): 3.1 min on 16 vCPUs (AMD EPYC).", "r²SCAN+U single point with independent-particle optics, 2 runs (36 atoms, 90 k-points, spin-polarised): 1.9 min (1 k-point for the optics, 114 empty bands) and 60 min (173 empty bands) on 16 vCPUs (AMD EPYC).", "Together these used 17 vCPU-hours."]}}